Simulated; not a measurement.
{"formula": "BaZn2Sb2", "space_group": "Pnma", "property": "Seebeck coefficient against doping and temperature", "of": {"carriers": "electrons"}, "method": {"name": "Boltzmann equation at a constant relaxation time, on HSE06's bands with spin–orbit coupling, as our own script fitted them to its levels and r²SCAN's", "program": "The DFT code and BoltzTraP2 26.3.1", "known_error": "In our tests on five undoped semimetals at 300 K, it had the wrong sign in two, and missed the measured coefficients by 8 to 79 μV/K, while it gave another, Fe₂VAl, a false gap of about 1 eV. In later tests with the DFT code on ScAs and WSi₂, whose bands overlap by over 1 eV, it had the right signs, and missed their small coefficients by up to 7 μV/K. In our tests on 16 doped crystals with gaps under 1 eV in r²SCAN, it missed 66 measured coefficients by 20 μV/K in the median, and nine in ten by under 70."}, "notes": ["BoltzTraP2 interpolated the bands from 255 k-points that symmetry leaves distinct, and misses further points near the edges by about 2 meV.", "The undoped values hang on the gap, and the coefficient above all on the assumption that electrons and holes have the same relaxation time.", "Each mass is that of one parabolic band with as many electrons and the same conductivity or Seebeck coefficient. Those are of the electrons alone, and count the undoped crystal's own among them.", "The values without an axis are for grains of all orientations side by side.", "While one sign of carrier conducts, the coefficient depends on how the relaxation time changes with energy, and not on its length. The second set of values has scattering in proportion to the density of states, which in doped crystals missed measurements by more, nearly always falling short, and sometimes had the wrong sign.", "Doping only moves the Fermi level in the static crystal's bands, which is crude at 10²¹ per cm³. Phonon drag and polarons are left out, and whether the crystal can be so doped or so heated isn't calculated."], "caution": "Some of these results are doubtful; see the notes after them.", "structure": {"cell": {"a": 10.523, "b": 4.495, "c": 11.578}, "sites": [["Ba", "4c", 0.2452, 0.25, 0.1775], ["Zn", "4c", 0.0516, 0.25, 0.8801], ["Zn", "4c", 0.0975, 0.25, 0.4513], ["Sb", "4c", 0.3501, 0.25, 0.4628], ["Sb", "4c", 0.476, 0.25, 0.8385]], "relaxed_in": "r²SCAN+rVV10", "starting_structure": "a calculated one from the Materials Project"}, "values": {"net_doping_per_cm3": [1e+18, 1e+19, 1e+20, 1e+21], "seebeck_coefficient_microvolt_per_K": {"300 K": [-70, -162, -58, null], "600 K": [-61, -110, -109, null], "900 K": [-61, -86, -139, null]}, "seebeck_coefficient_with_scattering_by_density_of_states_microvolt_per_K": {"300 K": [-37, -130, -28, null], "600 K": [-50, -80, -58, null], "900 K": [-56, -67, -75, null]}, "seebeck_coefficient_by_axis_microvolt_per_K": {"a": {"300 K": [129, -61, -47, null], "600 K": [117, 71, -83, null], "900 K": [112, 92, -82, null]}, "b": {"300 K": [-182, -183, -60, null], "600 K": [-167, -182, -112, null], "900 K": [-163, -173, -149, null]}, "c": {"300 K": [-23, -155, -58, null], "600 K": [17, -50, -113, null], "900 K": [36, 3, -127, null]}}, "conductivity_over_relaxation_time_1e18_per_ohm_m_s": {"300 K": [0.61, 1.2, 9.9, null], "600 K": [2.1, 2.3, 9.6, null], "900 K": [4.0, 4.2, 9.7, null]}, "conductivity_over_relaxation_time_by_axis_1e18_per_ohm_m_s": {"a": {"300 K": [0.53, 0.5, 3.3, null], "600 K": [1.7, 1.5, 3.0, null], "900 K": [3.0, 2.8, 3.2, null]}, "b": {"300 K": [1.1, 2.6, 23, null], "600 K": [3.5, 4.5, 22, null], "900 K": [7.0, 7.9, 22, null]}, "c": {"300 K": [0.25, 0.44, 3.6, null], "600 K": [0.97, 1.0, 3.7, null], "900 K": [2.1, 2.1, 3.8, null]}}, "undoped_seebeck_coefficient_microvolt_per_K": {"300 K": -42, "600 K": -55, "900 K": -58}, "undoped_seebeck_coefficient_with_scattering_by_density_of_states_microvolt_per_K": {"300 K": -13, "600 K": -47, "900 K": -54}, "undoped_seebeck_coefficient_by_axis_microvolt_per_K": {"a": {"300 K": 146, "600 K": 121, "900 K": 114}, "b": {"300 K": -169, "600 K": -164, "900 K": -162}, "c": {"300 K": 9, "600 K": 25, "900 K": 40}}, "undoped_conductivity_over_relaxation_time_1e18_per_ohm_m_s": {"300 K": 0.59, "600 K": 2.0, "900 K": 4.0}, "undoped_conductivity_over_relaxation_time_by_axis_1e18_per_ohm_m_s": {"a": {"300 K": 0.57, "600 K": 1.7, "900 K": 3.0}, "b": {"300 K": 0.95, "600 K": 3.4, "900 K": 7.0}, "c": {"300 K": 0.25, "600 K": 0.97, "900 K": 2.1}}, "undoped_carriers_of_each_sign_per_cm3": {"300 K": 3.1e+18, "600 K": 1.2e+19, "900 K": 2.6e+19}, "fermi_level_above_the_conduction_band_bottom_eV": {"300 K": [-0.02, 0.01, 0.17, null], "600 K": [-0.02, 0.0, 0.15, null], "900 K": [-0.02, -0.01, 0.13, null]}, "conductivity_mass_in_electron_masses": {"300 K": [0.28, 0.27, 0.28, null], "600 K": [0.28, 0.28, 0.29, null], "900 K": [0.3, 0.3, 0.31, null]}, "seebeck_mass_in_electron_masses": {"300 K": [0.46, 0.44, 0.43, null], "600 K": [0.43, 0.43, 0.44, null], "900 K": [0.45, 0.45, 0.47, null]}, "highest_power_factor_over_relaxation_time_1e10_W_per_m_K2_s": {"300 K": 4.0, "600 K": 12, "900 K": 23}, "doping_at_that_power_factor_per_cm3": {"300 K": 2e+19, "600 K": 1e+20, "900 K": 3e+20}, "seebeck_coefficient_at_that_power_factor_microvolt_per_K": {"300 K": -125, "600 K": -96, "900 K": -96}, "with_a_coefficient_of_at_least_100_microvolt_per_K": {"highest_power_factor_over_relaxation_time_1e10_W_per_m_K2_s": {"600 K": 12, "900 K": 23}, "doping_at_that_power_factor_per_cm3": {"600 K": 1e+20, "900 K": 3e+20}, "seebeck_coefficient_at_that_power_factor_microvolt_per_K": {"600 K": -101, "900 K": -101}}, "gap_of_these_bands_eV": 0.05}, "ground_state": {"method": "r²SCAN+rVV10", "program": "dft", "energy_above_hull_meV_per_atom": 0, "magnetic_order": "none"}, "notes_on_the_results": {"notes": ["The bands are r²SCAN's, corrected by a fit to HSE06's own levels at 48 k-points. Near the edges the fit misses a point that is left out of it by about 17 meV, on average.", "The bands have a gap of 0.05 eV, against an overlap of 0.02 eV in r²SCAN with spin–orbit coupling. A narrow gap or an overlap can change much with the method, and these results with it. HSE06 was made self-consistent on a thin k-mesh, which can widen a narrow gap by about 0.05 eV.", "Within 0.3 eV of their bottom, the conduction bands have minima at a point near k = (0.08, 0, 0) (2 valleys). Here k is in the reciprocal axes of the conventional cell. Valleys with a barrier of under 15 meV between them count as one.", "The undoped crystal's own electrons and holes change the coefficient by 10 μV/K or more up to 10¹⁹ per cm³ at 300 K, up to 10¹⁹ at 600 K and up to 10²⁰ at 900 K, and the second set's often at heavier doping and lower temperature too. Those values hang on the gap, and on giving electrons and holes the same relaxation time.", "A null Seebeck coefficient at one doping is where the Fermi level would lie over 0.5 eV beyond the gap, which wasn't calculated.", "The highest power factor is sought among the dopings of 10¹⁷ to 10²¹ per cm³ that give the coefficient the carriers' own sign, and leave the Fermi level within 0.5 eV of the gap. At 600 and 900 K its coefficient is under 100 μV/K in size, so the carriers' own conduction of heat would leave a poor thermoelectric.", "The remaining notes are on the crystal's structure and ground state.", "Learned potentials relaxed some other structures of this formula and put them higher, and DFT didn't calculate them, so one may still be lower.", "In r²SCAN+rVV10, a gap as narrow as this crystal's is often half the real one, or less."]}, "run_times": {"this_property": ["r²SCAN single point (20 atoms, 20 k-points): 18 s on 4 vCPUs (AMD EPYC).", "r²SCAN single point (20 atoms, 192 k-points): 21 s on 16 vCPUs (AMD EPYC).", "r²SCAN single point with band energies, 3 runs (20 atoms, 84 k-points): from 15 s (bands at 4 k-points) to 38 s (bands at 102 k-points) on 16 vCPUs (AMD EPYC), summing to 69 s.", "r²SCAN+SOC single point with band energies, 10 runs (20 atoms, 96 k-points): from 47 s (bands at 9 k-points) to 1.7 min (bands at 55 k-points) on 16 vCPUs (AMD EPYC), summing to 13 min.", "Gaussian-process model of a hybrid's correction to the bands, 4 runs: 2 s each on 4 vCPUs (AMD EPYC), summing to 8 s.", "HSE06+SOC single point with band energies, 7 runs (20 atoms, 8 k-points, bands at 6 k-points, light settings): 2.0 to 2.3 min each on 32 vCPUs (AMD EPYC), summing to 14 min.", "BoltzTraP2, band interpolation and Boltzmann transport (20 atoms, 11 bands, 255 irreducible k-points): 6 s on 4 vCPUs (AMD EPYC).", "BoltzTraP2, band interpolation and search for valleys (20 atoms, 11 bands, 255 irreducible k-points): 5 s on 4 vCPUs (AMD EPYC).", "Together these used 12 vCPU-hours."]}}